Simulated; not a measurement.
{"fragment": "RhCl", "formula": "RhCl", "covered_by": "I*, 5 in the cell, or 4.9 a nm²", "face": "RhAl(110)", "about": "Part of a network of reactions for the thermal atomic layer deposition of RhAl on itself. The slab was cut from the crystal at rev-vdW-DF2's lattice (a = 2.990 Å), and is 6.4 Å thick, with its lowest 50% of atoms held and Al and Rh outermost. In rev-vdW-DF2 it had the lowest surface energy of 8 endings of 5 low-index faces that aren't polar, each in its smallest cell, at chemical potentials midway between those of the film's equilibria with its two neighbouring solids. In rev-vdW-DF2's tests of this slab with Cl, CO and an adatom, a finer k-mesh than the energies' moved an energy of adsorption by up to 0.04 eV (2.3%), a wider cell (where the site was the same) by 0.009 eV (0.5%), and more held layers by 0.06 eV (3.7%), where the percentages are of those energies' mean size.", "method": "Plane-wave PAW DFT in our DFT code. rev-vdW-DF2 made the structures and vibrations, from starts that learned potentials proposed, and r²SCAN+rVV10, optB88-vdW and RPBE are single points on those structures. optB88-vdW is close kin to rev-vdW-DF2, so their agreement shows little. RPBE has no dispersion, so it binds large fragments too weakly, to the slab and to each other. A star marks what is adsorbed. Energies are electronic, with no zero-point energy unless they say so. PET-MAD ran with D3 dispersion. The slab is Al32Rh32, with its lowest 32 atoms held, in a cell of 1.01 nm² by 22.5 Å, with a dipole correction. Its k-mesh is 2×2 shifted for structures and 3×3 for energies, which are extrapolated from a Gaussian smearing of 0.2 eV. Each energy had a search for lower electronic states. rev-vdW-DF2's also tested for a magnet, and the other methods have spin only where it found one. In a bond or a structure the slab's atoms are marked (s) and the layer's (l), and z is from the slab's highest atom under the layer alone. Atoms count as bonded within 1.22 times the sum of their covalent radii plus 0.1 Å, and hollows of different stacking aren't told apart. Wavenumbers are with the slab held still, so by the reduced mass the stretch of a bond to one of its atoms is too low, by up to about half where that atom is much the lighter. The layer is held still too, so the stretch of a heavy atom's bond to one of its light atoms can be several times too low. The layer's copies are spectators, and whatever the equation names is added to them. Every structure has that same count, which stay whole on the slab but are arranged anew, and its energy is taken against the layer alone, as its own search arranged it, which needn't be the lowest way. What is added can squeeze the spectators into the rest of a small cell, which can cost more than on a wide face at this coverage. Only a metal atom that is added, bare or in a complex, may bond to spectators, and not if one of its ligands is their like. Any other bond to one counts as another species, and so as another step. Whether such a layer would form, or last at a process's temperature, isn't tested here.", "the_layer_alone_in_rev-vdW-DF2": {"copies_by_their_bonds": {"I to 1 Al and 2 Rh": 3, "I to 1 Al and 1 Rh": 2}}, "known_errors": ["Against 9 binding energies of H, O and small molecules on Ru, Rh and Ir, derived from measurements, the mean absolute error was 0.33 eV (29% of the mean size) in rev-vdW-DF2, 0.49 (43%) in r²SCAN+rVV10, 0.33 (29%) in optB88-vdW and 0.29 (25%) in RPBE. In rev-vdW-DF2, all of them were too strong. RPBE's error is mostly that of NH₃ and two alkanes, which it binds too weakly or not at all. In rev-vdW-DF2, 7 differences between them of over 0.2 eV (0.61 on average) were 25% off, and 100% had the right sign. So rev-vdW-DF2 missed our pass mark (0.2 eV and 25%, with differences under 50% off and 85% right in sign). Trends between faces are barely tested. No measured case had a halogen, a precursor or a large ligand, or was on Mo or a compound.", "In all 26 whole reactions that were checked against tabulated enthalpies (of metal halides, carbonyls and RuO₄), all four methods put the way from the gaseous precursor to the film too far uphill, by a mean 1.6 to 1.9 eV a molecule (47% to 57% of the mean size). Their spread doesn't show this error, and how it's shared among the steps is unknown.", "That check is of clean faces. Among spectators only two values were checked, water's binding among O on Ru and CO's barrier to burning among O on Rh (with 0.44 of a layer, against the measured 0.5), and the mean absolute error was 0.18 eV (20% of the mean size) in rev-vdW-DF2, 0.33 (37%) in r²SCAN+rVV10, 0.18 (21%) in optB88-vdW and 0.27 (30%) in RPBE. These are too few for a pass.", "A lower arrangement may exist. A fragment that is no step's reactant has seldom had such a start.", "Of 161 random states and tops on covered faces, a search twice as long from another seed found one lower by over 0.1 eV for 29 (18%), by 1.12 eV at most, and only a higher one for 25. It found one for 1 of the 2 that had none.", "In 14 random cases with no spin in the narrower cells, VASP's r²SCAN+rVV10 gave the saddles' heights over their two ends within 0.008 eV of this program's on average (1.0% of their mean size), and 0.04 eV at worst."], "search": "The learned potential PET-MAD relaxed 72 starts, and then 32 changes to the lowest. Some were set aside, as it broke up (9 starts). Another learned potential relaxed the lowest again. DFT relaxed 5 of the proposed structures.", "reaction": "Rh(solid) + HCl(g) → RhCl* + 0.5 H2(g)", "its_energy_eV": {"covered": {"rev-vdW-DF2": -0.42, "r²SCAN+rVV10": -0.52, "optB88-vdW": -0.54, "RPBE": 0.09, "range": "0.63 eV, 161% of their mean size (0.12 eV without RPBE)", "signs": "differ, but only by RPBE's"}, "clean": {"rev-vdW-DF2": -0.15, "r²SCAN+rVV10": -0.25, "optB88-vdW": -0.28, "RPBE": 0.03}}, "rise_from_the_clean_face_eV": {"rev-vdW-DF2": -0.27, "r²SCAN+rVV10": -0.27, "optB88-vdW": -0.26, "RPBE": 0.06, "range": "0.33 eV, 153% of their mean size (0.01 eV without RPBE)", "signs": "differ, but only by RPBE's"}, "in_rev-vdW-DF2": {"bonded": "Rh to 2 Al and 2 Rh; Cl to 1 Rh; Rh to a spectator's I", "bonded_on_the_clean_face": "Rh to 2 Al and 2 Rh; Cl to 1 Rh", "bonds_to_the_slab_Å": {"Rh1–Al(s)": [2.35, 2.35], "Rh1–Rh(s)": [2.75, 2.85], "Cl2–Rh(s)": [2.48]}, "own_bonds_Å": {"Rh1–Cl2": 2.34}, "bader_charge_e": -1.18, "bader_charges_e": {"Rh1": -0.74, "Cl2": -0.45}, "work_function_eV": {"the_layer_alone": 4.95, "with_it": 5.06}, "wavenumbers_cm-1": "89 131 143 173 190 287", "to_the_nearest_spectators_Å": ["Rh1–I(l) 2.59", "Cl2–I(l) 3.80", "Rh1–I(l) 3.97"], "structure_Å": "Rh1 0.00 0.00 1.67; Cl2 -1.77 1.35 2.36; Al(s) 0.99 1.24 -0.07; Al(s) -0.86 -1.33 -0.07; Rh(s) 1.81 -1.29 -0.10; Rh(s) -1.71 1.21 -0.11; I(l) 1.92 -1.45 2.63; I(l) -3.67 4.65 2.17; I(l) -3.18 -2.28 2.34"}, "run_times": ["a search for a fragment's layers with the learned potential PET-MAD (74 atoms): 1,069 s on 16 vCPUs (AMD EPYC).", "anneals by molecular dynamics, and relaxations with a learned potential, and not DFT (69 atoms): 113 s on one shared H100.", "relaxations with a learned potential, and not DFT, 2 runs (69 to 71 atoms): 1 to 2 s each on one shared H100.", "rev-vdW-DF2 relaxation of a slab in our DFT code, 9 runs (69 to 71 atoms): 44 to 165 s each on 16 vCPUs (AMD EPYC, Intel Xeon).", "rev-vdW-DF2 single point on a slab in our DFT code, with a search for lower electronic states, 3 runs (69 to 71 atoms): 41 to 278 s each on 16 vCPUs (AMD EPYC, Intel Xeon).", "a search for a fragment's poses with the learned potential PET-MAD (66 atoms): 84 s on 16 vCPUs (AMD EPYC).", "a search for a fragment's poses among spectators with the learned potential PET-MAD (71 atoms): 210 s on 16 vCPUs (AMD EPYC).", "r²SCAN+rVV10 single point on a slab in our DFT code, with a search for lower electronic states, 2 runs (69 to 71 atoms): 93 to 113 s each on 16 vCPUs (AMD EPYC).", "optB88-vdW single point on a slab in our DFT code, with a search for lower electronic states, 2 runs (69 to 71 atoms): 27 to 37 s each on 16 vCPUs (AMD EPYC).", "RPBE single point on a slab in our DFT code, with a search for lower electronic states, 2 runs (69 to 71 atoms): 24 to 27 s each on 16 vCPUs (AMD EPYC).", "rev-vdW-DF2 force constants of an adsorbate by finite differences in our DFT code (71 atoms): 162 s on 16 vCPUs (Intel Xeon)."]}